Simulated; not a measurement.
{"formula": "C18H14O", "space_group": "P-1", "property": "effective masses", "method": {"name": "r²SCAN+rVV10 without spin–orbit coupling or phonons, as the bare bands' conductivity masses, averaged over each edge's carriers at 300 K", "program": "The DFT code and BoltzTraP2 26.3.1"}, "notes": ["A carrier's mass is the harmonic mean over directions.", "The distance to the next band is the least at one k-point, among the states within 0.1 eV of the edge.", "A density-of-states mass gives the effective density of states at 300 K, and can lie under the conductivity mass where a band isn't parabolic.", "Coordinates of k are in the reciprocal axes of the conventional cell."], "caution": "Some of these results are doubtful; see the notes after them.", "values": {"electron_mass_mₑ": 10, "electron_masses_by_direction_mₑ": {"at 8° from the normal to the ac plane": 7.1, "at 11° from c": 10, "at 11° from the normal to the bc plane": 17}, "electron_density_of_states_mass_mₑ": 11, "effective_density_of_conduction_states_at_300_K_per_cm3": 9e+20, "conduction_bottom_at": "near k = (0.46, 0.41, 0.14)", "distance_to_the_next_conduction_band_eV": 0.0, "hole_mass_mₑ": 7.6, "hole_masses_by_direction_mₑ": {"at 8° from [101]": 4.5, "at 13° from [10−1]": 7.6, "at 8° from the normal to the ac plane": 25}, "hole_density_of_states_mass_mₑ": 6.6, "effective_density_of_valence_states_at_300_K_per_cm3": 4.3e+20, "valence_top_at": "zone-boundary point k = (0.5, 0, 0.5)", "distance_to_the_next_valence_band_eV": 0.11}, "structure": {"cell": {"a": 8.592, "b": 9.142, "c": 9, "alpha": 66.95, "beta": 72.8, "gamma": 75.32}, "sites": [["C", "2i", 0.0045, 0.3052, 0.3859], ["C", "2i", 0.1502, 0.6592, 0.4952], ["C", "2i", 0.2026, 0.798, 0.348], ["C", "2i", 0.2078, 0.6878, 0.0819], ["C", "2i", 0.2065, 0.6453, 0.9527], ["C", "2i", 0.2098, 0.086, 0.7778], ["C", "2i", 0.2146, 0.1268, 0.9071], ["C", "2i", 0.2431, 0.5138, 0.517], ["C", "2i", 0.3513, 0.7328, 0.0896], ["C", "2i", 0.3482, 0.6457, 0.8226], ["C", "2i", 0.357, 0.7771, 0.2202], ["C", "2i", 0.348, 0.0941, 0.6431], ["C", "2i", 0.3574, 0.1764, 0.9099], ["C", "2i", 0.3647, 0.2174, 0.0413], ["C", "2i", 0.4876, 0.6902, 0.8245], ["C", "2i", 0.4945, 0.7353, 0.9563], ["C", "2i", 0.4883, 0.1398, 0.6417], ["C", "2i", 0.5009, 0.8194, 0.225], ["H", "2i", 0.0038, 0.7915, 0.6528], ["H", "2i", 0.0305, 0.4122, 0.278], ["H", "2i", 0.1092, 0.2609, 0.446], ["H", "2i", 0.0982, 0.688, 0.1801], ["H", "2i", 0.096, 0.6111, 0.949], ["H", "2i", 0.1012, 0.047, 0.7769], ["H", "2i", 0.1104, 0.1196, 1.012], ["H", "2i", 0.21, 0.4101, 0.625], ["H", "2i", 0.2589, 0.2099, 0.1446], ["H", "2i", 0.3554, 0.4957, 0.427], ["H", "2i", 0.3451, 0.6092, 0.7226], ["H", "2i", 0.3419, 0.0636, 0.5403], ["H", "2i", 0.4071, 0.854, 0.4626], ["H", "2i", 0.4031, 0.3089, 0.2746], ["O", "2i", 0.1221, 0.9326, 0.3296]], "relaxed_in": "r²SCAN+rVV10", "starting_structure": "a measured one from the Crystallography Open Database"}, "ground_state": {"method": "r²SCAN+rVV10", "program": "dft", "energy_above_hull_meV_per_atom": 183, "magnetic_order": "none"}, "notes_on_the_results": {"notes": ["HSE06 puts the conduction bottom at zone-boundary point k = (0.5, 0.5, 0), so the electrons' masses may differ from these.", "The remaining notes are on the crystal's structure and ground state.", "In our tests on crystals of molecules, so narrow a gap in r²SCAN+rVV10 was typically 25 to 40% narrower than HSE06's, which may itself be too narrow."], "on_the_method": {"known_error": "We have no test on crystals of molecules or on bands as narrow as its electrons' and holes', whose masses depend strongly on the functional, and whose real carriers often hop as small polarons."}}, "run_times": {"this_property": ["r²SCAN+rVV10 single point with band energies, 5 runs (66 atoms, 3×3×3 k-mesh): from 5 s (bands at 1 k-point) to 94 s (bands at 320 k-points) on 16 vCPUs, summing to 4.0 min.", "BoltzTraP2, band interpolation and Boltzmann transport (66 atoms, 6 bands, 298 irreducible k-points): 2 s on 4 vCPUs (AMD EPYC).", "Together these used 65 vCPU-minutes."]}}